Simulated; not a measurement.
{"formula": "Ca12Al14O33", "space_group": "I-4", "property": "relaxed structure and ground state", "method": {"name": "r²SCAN", "program": "dft", "in_general": "The crystal is relaxed with density functional theory in a plane-wave PAW code, using r²SCAN, a meta-GGA functional, with spin. DFT starts from a learned potential's guess (PET-MAD or PET-OMat) where that lies near the starting structure, and from the starting structure too where the guess goes far. A few collinear magnetic orders are tried wherever a moment survives, and the relaxation keeps the starting symmetry unless such an order lowers it. All this is at 0 K, for perfectly ordered crystals, without zero-point energy, spin–orbit coupling, a Hubbard U or long-range dispersion forces.", "caveats": ["The real crystal has an extra oxide ion in a sixth of its cages, at random. This is an ordered model of it."]}, "values": {"volume_Å3_per_atom": 14.53, "density_g_per_cm3": 2.69, "formation_energy_eV_per_atom": -3.296, "cohesive_energy_eV_per_atom": 6.16, "band_gap_eV": 2.26, "least_direct_gap_eV": 2.26, "magnetic_order": "none"}, "structure": {"cell": {"a": 12.002, "c": 11.903}, "sites": [["Ca", "4e", 0, 0, 0.3213], ["Ca", "4f", 0, 0.5, 0.5144], ["Ca", "8g", 0.1113, 0.2468, 0.1227], ["Ca", "8g", 0.1352, 0.7543, 0.6232], ["Al", "2a", 0, 0, 0], ["Al", "2c", 0, 0.5, 0.25], ["Al", "8g", 0.0165, 0.7692, 0.8567], ["Al", "8g", 0.0181, 0.7304, 0.3925], ["Al", "8g", 0.1259, 0.2504, 0.6256], ["O", "2b", 0, 0, 0.5], ["O", "8g", 0.0353, 0.192, 0.7232], ["O", "8g", 0.0373, 0.308, 0.5249], ["O", "8g", 0.058, 0.5972, 0.3411], ["O", "8g", 0.0594, 0.8932, 0.9207], ["O", "8g", 0.0675, 0.3181, 0.9364], ["O", "8g", 0.0691, 0.1938, 0.3068], ["O", "8g", 0.1473, 0.7114, 0.816], ["O", "8g", 0.1534, 0.7797, 0.4273]], "relaxed_in": "r²SCAN", "starting_structure": "a calculated one from the Alexandria database", "before_relaxation": {"space_group": "I-4", "cell": {"a": 12.117, "c": 12.015}, "sites": [["Ca", "4e", 0, 0, 0.3227], ["Ca", "4f", 0, 0.5, 0.5141], ["Ca", "8g", 0.1116, 0.2468, 0.1232], ["Ca", "8g", 0.1354, 0.7535, 0.6234], ["Al", "2a", 0, 0, 0], ["Al", "2c", 0, 0.5, 0.25], ["Al", "8g", 0.0167, 0.7694, 0.857], ["Al", "8g", 0.0179, 0.7304, 0.3927], ["Al", "8g", 0.1258, 0.2504, 0.6257], ["O", "2b", 0, 0, 0.5], ["O", "8g", 0.0352, 0.1921, 0.7234], ["O", "8g", 0.037, 0.3082, 0.5253], ["O", "8g", 0.0578, 0.5972, 0.3412], ["O", "8g", 0.0599, 0.8933, 0.9209], ["O", "8g", 0.0672, 0.3179, 0.9366], ["O", "8g", 0.0697, 0.1941, 0.3074], ["O", "8g", 0.1475, 0.7116, 0.8161], ["O", "8g", 0.1533, 0.7797, 0.4272]]}}, "notes_on_the_results": {"notes": ["Relaxed Ca₁₂Al₁₄O₃₃: space group I-4, 59 atoms in the primitive cell, 14.53 Å³ per atom, 2.69 g/cm³", "Neighbours: Ca1 has 5 O (1 at 2.13, 2 at 2.40 and 2 at 2.48 Å) [distorted CaO₅ square pyramid; 2 more O at 3.23 Å]. Ca2, Ca3 and Ca4 have 6 O at 2.31 to 2.55 Å [distorted CaO₆ trigonal prism]. Al1, Al2, Al3, Al4 and Al5 have 4 O at 1.72 to 1.78 Å [AlO₄ tetrahedron, angles 98 to 121°]. O1 has 2 Ca at 2.13 Å (180° apart). O2, O3, O4, O8 and O9 have 2 Al at 1.74 to 1.78 Å (135 to 138° apart) and 2 Ca at 2.35 to 2.55 Å. O5 has 2 Al at 1.74 and 1.75 Å (138° apart) and 1 Ca at 2.31 Å. O6 and O7 have 1 Al at 1.72 to 1.74 Å and 3 Ca at 2.34 to 2.48 Å. The shortest Ca–Al distance is 3.10 Å, Al–Al 3.25 Å and Ca–Ca 3.43 Å.", "Formation energy: −3.296 eV per atom, from fcc Ca (space group Fm-3m), fcc Al (space group Fm-3m) and O₂ molecules.", "Magnetism: no moments survive from a start with parallel spins.", "Band gap (r²SCAN): 2.26 eV, direct, at Γ."]}, "run_times": {"this_calculation": ["The learned potential PET-MAD, first guess at the structure, which DFT may not use (59 atoms): 22 s on 4 vCPUs (AMD EPYC).", "r²SCAN single point, 2 runs (59 atoms): 23 s (16 k-points, spin-polarised) and 24 s (45 k-points) on 16 vCPUs (AMD EPYC).", "r²SCAN relaxation (59 atoms, 16 k-points, 5 steps): 20 s on 16 vCPUs (AMD EPYC).", "r²SCAN single point with band energies, 2 runs (59 atoms, 16 k-points): 14 s (bands at 3 k-points) and 29 s (bands at 14 k-points) on 16 vCPUs (AMD EPYC).", "Together these used 31 vCPU-minutes."]}}